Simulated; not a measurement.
{"formula": "SrMnGe2S6", "space_group": "C2/c", "property": "band gap", "method": {"name": "HSE06, without phonons or spin–orbit coupling", "program": "dft", "known_error": "In our tests on eight chalcogenides of divalent manganese, HSE06 missed the measured gap by 0.3 eV on average, and was about 1 eV too narrow in the one oxide."}, "notes": ["Excitations within a partly filled d shell can absorb light far below this gap.", "Coordinates of k are in the reciprocal axes of the conventional cell.", "The remaining notes are on the crystal's structure and ground state.", "r²SCAN+rVV10 can choose the wrong magnetic order, or give one to a crystal that really has none."], "structure": {"cell": {"a": 12.637, "b": 12.204, "c": 6.786, "beta": 109.22}, "sites": [["Sr", "4e", 0, 0.1241, 0.25], ["Mn", "4e", 0, 0.7651, 0.25], ["Ge", "8f", 0.198, 0.4262, 0.2104], ["S", "8f", 0.1171, 0.0793, 0.6883], ["S", "8f", 0.1334, 0.2661, 0.081], ["S", "8f", 0.1324, 0.4345, 0.4862]], "relaxed_in": "r²SCAN+rVV10", "starting_structure": "a calculated one from the Alexandria database"}, "values": {"band_gap_eV": 2.86, "gap_type": "direct", "valence_top_at": "Γ", "conduction_bottom_at": "Γ", "least_direct_gap_eV": 2.86}, "ground_state": {"method": "r²SCAN+rVV10", "program": "dft", "energy_above_hull_meV_per_atom": 109, "band_gap_eV": 2.15, "magnetic_order": "antiferromagnetic"}, "notes_on_the_results": {"notes": ["The valence bands are as high at a point near k = (0, 0.67, 0), to within 0.01 eV."]}, "run_times": {"this_property": ["HSE06 single point with band energies (20 atoms, 18 k-points, bands at 6 k-points, spin-polarised): 86 s on 16 vCPUs (AMD EPYC)."]}}